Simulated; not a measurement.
{"formula": "ScAu2Ga", "space_group": "P6_3/mmc", "property": "Mössbauer parameters", "of": {"nucleus": "197Au"}, "method": {"name": "r²SCAN", "program": "dft", "known_error": "Those of linear gold(I) were 11 to 38% too small, and those of square-planar gold(III) up to 1.9 mm/s off, most of all where the measured one is near zero."}, "notes": ["Spin–orbit coupling is left out, which can move the gradients at and beside Au. In our tests it moved some heavy elements' by next to nothing, and Bi's in Bi₂Se₃ by over half.", "The line was fitted to shifts from −1.47 to +2.45 mm/s, so one outside that range may be further off."], "structure": {"cell": {"a": 4.434, "c": 8.66}, "sites": [["Sc", "2c", "1/3", "2/3", 0.25], ["Au", "4f", "1/3", "2/3", 0.589], ["Ga", "2a", 0, 0, 0]], "relaxed_in": "r²SCAN", "starting_structure": "a calculated one from the Alexandria database"}, "values": {"sites": {"Au": {"isomer_shift_mm_per_s": null, "quadrupole_splitting_mm_per_s": -0.58, "Vzz_1e21_V_per_m2": -5.49, "asymmetry": 0, "Vzz_axis": "along c (along its bonds to Au and Sc)"}}}, "ground_state": {"method": "r²SCAN", "program": "dft", "energy_above_hull_meV_per_atom": 37, "magnetic_order": "none"}, "notes_on_the_results": {"notes": ["The parameters are for atoms at rest. Velocities are for the γ ray of 77.3 keV. The splitting has the sign of eQVzz, for the ground level's tabulated quadrupole moment Q of +547 mb (Stone, IAEA, INDC(NDS)-0833, 2021).", "At Au the isomer shift comes out as +3.45 mm/s.", "By Löwdin's projections in the DFT code, Au's d orbitals hold 9.59 electrons, and dxy + dx²−y² − (dxz + dyz)/2 − dz² is −0.01, with z along the axis of Vzz. These counts move charge from anions to cations, so they compare only between sites with like neighbours, and to about 0.03 electron. A positive imbalance makes Vzz more positive, but uneven p orbitals, which aren't counted, often outweigh it.", "The isomer shift is against a source in Pt, from the density at the nucleus by a straight line that is fitted to the measured shifts of 12 sites. It misses those by nearly a fifth of their range, so the shift isn't given as a value."]}, "run_times": {"this_property": ["r²SCAN single point with electric field gradients (8 atoms, 3,610 k-points): 75 s on 4 vCPUs (Intel Xeon).", "r²SCAN single point with electric field gradients on a coarser k-mesh as a check (8 atoms, 1,568 k-points): 54 s on 4 vCPUs (Intel Xeon).", "r²SCAN single point (8 atoms, 726 k-points): 35 s on 4 vCPUs (Intel Xeon).", "Together these used 11 vCPU-minutes."]}}